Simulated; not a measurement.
{"formula": "MgZrTi2", "space_group": "P4mm", "property": "optical response and colour of a metal", "method": {"name": "r²SCAN", "program": "dft", "known_error": "In our tests on 21 metals, its reflectance near 633 nm missed the measured one by 4 percentage points in the median, but by 19 to 28 in copper, TiN and AuAl₂, and in an earlier test by 38 in VN."}, "notes": ["The spectrum is that of independent particles, without local fields or spin–orbit coupling. The free electrons' damping isn't calculated, but taken as 0.1 eV. The transitions between bands are smeared by 0.1 eV, and their lifetimes, which would smooth peaks and dips, are left out.", "A reflectance is a flat surface's at normal incidence, and the colour is that of its mirror reflection in daylight. They and ε are means over polarisations. The film is free-standing and has that mean ε, and the sunlight is AM1.5G. The sphere is far smaller than the wavelength, and a value for a range is a mean over photon energy.", "The lowest plasmon is taken as the first energy at which ε₁ rises through zero with an ε₂ under 2, or under 5 if that zero is sharp. The strongest peak of energy loss can lie far higher. Over 8 eV ε₁ often grazes zero, so the plasmon can be many eV wide, and another zero could have counted. Its energy hasn't been tested against measurement."], "structure": {"cell": {"a": 2.953, "c": 9.172}, "sites": [["Mg", "1a", 0, 0, 0], ["Zr", "1b", 0.5, 0.5, 0.2861], ["Ti", "1a", 0, 0, 0.5246], ["Ti", "1b", 0.5, 0.5, 0.734]], "relaxed_in": "r²SCAN", "starting_structure": "a calculated one from the Alexandria database"}, "values": {"unscreened_plasma_energy_of_free_electrons_eV": 2.71, "least_unscreened_plasma_energy_over_polarisations_eV": 2.52, "polarisation_of_plasmon_and_onset": "across c", "lowest_plasmon_eV": 15.64, "interband_onset_eV": null, "reflectance_percent": {"450 nm": 59, "550 nm": 61, "633 nm": 64, "650 nm": 64}, "permittivity_at_633_nm": {"ε1": -7.8, "ε2": 26}, "interband_ε2": {"0.5 eV": 65, "0.75 eV": 43, "1 eV": 44, "1.25 eV": 47, "1.5 eV": 45, "2 eV": 25, "3 eV": 14, "5 eV": 6.7}, "plasmonic_quality_−ε1/ε2_at_633_nm": 0.3, "colour_CIELAB": {"L*": 83, "a*": 1, "b*": 2, "C*": 2}, "sunlight_absorbed_by_an_opaque_piece_percent": 37, "daylight_through_a_10_nm_film_percent": 19, "width_of_hyperbolic_range_eV": 0.0, "absorption_of_a_small_sphere_in_water_um2_per_um3": {"400 to 700 nm": 14, "700 to 1350 nm": 3.3}, "mean_interband_ε2_from_800_to_2500_nm": 46}, "ground_state": {"method": "r²SCAN", "program": "dft", "energy_above_hull_meV_per_atom": 57, "magnetic_order": "none"}, "notes_on_the_results": {"notes": ["The free electrons' plasma energy is 2.71 eV (2.8 across c and 2.5 along c). The plasmon is given for light polarised across c, where the crystal conducts best. That polarisation's ε₁ first rises through zero at 0.22 eV, but with an ε₂ of 185 that is too damped to count as a plasmon. The lowest zero that is sharp, or has little loss, is the plasmon at 15.64 eV.", "For light polarised across c, the ε₂ of the transitions between bands is already over 1 at 0.3 eV, the lowest energy that is looked at, so no onset is given. A clear window, in which it stays under 1 just above the plasmon, is looked for only where the plasmon lies under 5 eV.", "The absorption of a small sphere of it in water has no strong, clear peak between 0.5 and 5 eV, but rises to 79 μm² per μm³ by 5 eV. The sphere's plasmon needs ε₁ near −3.5 and a small ε₂.", "From 0.34 eV to 0.73 eV, ε₁ is negative for one polarisation and positive for another, and that is the widest of several such stretches. But to count as hyperbolic it has to be larger in size than ε₂ in both, and no such range is 0.05 eV wide. Within that stretch it comes nearest at 0.52 eV, where ε is −27 + 75i across c and 17 + 45i along c."]}, "run_times": {"this_property": ["r²SCAN single point with independent-particle optics (4 atoms, 726 k-points, 363-point k-mesh for the optics, 63 bands, k·p interpolation between the k-points): 27 s on 4 vCPUs (AMD EPYC)."]}}